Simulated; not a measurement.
{"formula": "YNi2Al", "space_group": "R-3m", "property": "relaxed structure and formation energy", "method": {"name": "r²SCAN", "program": "dft", "known_error": "On alloys and other crystals with few anions or none in our tests, it missed measured formation enthalpies by 0.05 eV per atom and volumes by 1.5% on average. Its competing phases and elements may have used any of our builds. Put on one zero, their energies agreed within 0.13 meV per atom in nine of ten, but about one magnetic run in fifty ended in another state."}, "notes": ["A learned potential took the relaxation's first steps, and DFT finished it. No distortion of lower symmetry was looked for, except any that an order of spins or orbitals brings, so the crystal may be unstable against one.", "The hull is built from a list of measured and predicted phases of these elements, in the same method. Most of those were relaxed by a learned potential and then loosely by DFT, which in a few left the potential's cell as it was.", "In our tests the cohesive energies of 22 transition metals missed by 0.4 eV per atom on average, and a compound carries its elements' errors in proportion.", "The states at the Fermi level are averaged over about 0.1 eV.", "The formation energy is relative to hcp Y (ferromagnetic in r²SCAN, unlike the real metal; the moments lower that metal by about 40 meV per Y atom), ferromagnetic fcc Ni and fcc Al."], "structure": {"cell": {"a": 4.12, "c": 13.633}, "sites": [["Y", "3a", 0, 0, 0], ["Ni", "6c", 0, 0, 0.2002], ["Al", "3b", 0, 0, 0.5]], "relaxed_in": "r²SCAN", "before_relaxation": {"source": "a calculated one from the Alexandria database", "space_group": "R-3m", "cell": {"a": 4.147, "c": 13.667}, "sites": [["Y", "3a", 0, 0, 0], ["Ni", "6c", 0, 0, 0.2027], ["Al", "3b", 0, 0, 0.5]]}}, "values": {"formation_energy_eV_per_atom": -0.541, "energy_above_hull_meV_per_atom": 22, "cohesive_energy_eV_per_atom": 4.8, "band_gap_eV": 0.0, "states_at_fermi_level_per_eV_per_atom": 0.61, "unenhanced_sommerfeld_coefficient_mJ_per_K2_per_mol_of_atoms": 1.43, "density_g_per_cm3": 5.8, "volume_Å3_per_atom": 16.7, "magnetic_order": "none", "dimensions_of_bonding": 3, "is_polar": false, "nearest_neighbours_Å": {"Ni–Al": 2.42, "Y–Ni": 2.73}, "neighbours": {"Y": "8 Ni (2 at 2.73 and 6 at 2.99 Å) and 6 Al at 3.29 Å", "Ni": "3 Al at 2.42 Å, 3 Ni at 2.55 Å and 4 Y (1 at 2.73 and 3 at 2.99 Å)", "Al": "6 Ni at 2.42 Å and 6 Y at 3.29 Å [distorted icosahedron]"}, "lowest_mixture_of_other_formulas": [{"formula": "Y3Ni6Al2", "space_group": "Im-3m", "share_of_atoms": 0.688, "formation_energy_eV_per_atom": -0.528, "structure_is_from": "the Materials Project"}, {"formula": "YNi3Al2", "space_group": "P6/mmm", "share_of_atoms": 0.188, "formation_energy_eV_per_atom": -0.611, "structure_is_by_analogy": true}, {"formula": "YNiAl2", "space_group": "Cmcm", "share_of_atoms": 0.125, "formation_energy_eV_per_atom": -0.681, "structure_is_from": "the Materials Project"}], "energy_above_that_mixture_meV_per_atom": 22}, "notes_on_the_results": {"notes": ["Another structure of this formula, one built by analogy with a form of YPd₂Al, in space group P6_3/mmc, lies 16 meV per atom below the crystal. That structure has a formation energy of −0.558 eV per atom and 16.5 Å³ per atom, and is listed with 8 atoms in its primitive cell. On its own mesh of k-points, that structure's gap is zero in r²SCAN.", "No lower state came from starting with parallel or opposed spins."]}, "run_times": {"relaxation_and_ground_state": ["The learned potential PET-OMat, first guess at the structure, which DFT may not use (4 atoms): 7 s on 4 vCPUs (AMD EPYC).", "r²SCAN single point, 10 runs: from 4 s (4 atoms, 675 k-points, light settings) to 14 s (8 atoms, 392 k-points, spin-polarised, light settings) on 4 vCPUs (AMD EPYC), summing to 70 s.", "r²SCAN single point, 2 runs (8 atoms, spin-polarised, light settings): 7 s (350 k-points) and 11 s (392 k-points) on 16 vCPUs (AMD EPYC).", "r²SCAN relaxation (4 atoms, 675 k-points, 5 steps): 9 s on 4 vCPUs (AMD EPYC).", "r²SCAN relaxation (4 atoms, 3,584 k-points, 7 steps): 11 s on 16 vCPUs (AMD EPYC).", "r²SCAN single point with band energies (4 atoms, 675 k-points, bands at 366 k-points): 8 s on 4 vCPUs (AMD EPYC).", "Together these used 14 vCPU-minutes."]}}